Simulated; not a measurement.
{"formula": "YCrO4", "space_group": "I4_1/amd", "property": "relaxed structure and ground state", "method": {"name": "vdW-DF-cx", "program": "VASP 6.6.1", "in_general": "The crystal is relaxed with density functional theory in VASP, a plane-wave PAW code, using vdW-DF-cx, a nonlocal van der Waals functional, with spin. DFT starts from a learned potential's guess (PET-MAD or PET-OMat) where that lies near the starting structure, and from the starting structure too where the guess goes far. A few collinear magnetic orders are tried wherever a moment survives, and the relaxation keeps the starting symmetry unless such an order lowers it. All this is at 0 K, for perfectly ordered crystals, without zero-point energy, spin–orbit coupling or a Hubbard U. VASP gives the energies, forces and stresses, and our own optimiser moves the atoms and the cell, with the stress corrected for the finite cutoff.", "caveats": ["This functional's exchange is a GGA's, which makes a magnetic insulator's gap far too narrow, or closes it. In our test rev-vdW-DF2 gave NiCl₂ 1.0 eV, where HSE06 gave 4.2.", "The ground state's runs didn't search the filling of the open d or f shell, so a state of lower energy, perhaps with a gap, may have been missed."]}, "notes": ["This functional's exchange is a GGA's, which makes a magnetic insulator's gap far too narrow, or closes it. In our test rev-vdW-DF2 gave NiCl₂ 1.0 eV, where HSE06 gave 4.2."], "structure": {"origin_choice": 2, "cell": {"a": 7.121, "c": 6.238}, "sites": [["Y", "4a", 0, 0.75, 0.125], ["Cr", "4b", 0, 0.25, 0.375], ["O", "16h", 0, 0.0666, 0.201]], "relaxed_in": "vdW-DF-cx", "starting_structure": "a measured one from the Crystallography Open Database", "before_relaxation": {"space_group": "I4_1/amd", "origin_choice": 2, "cell": {"a": 7.112, "c": 6.251}, "sites": [["Y", "4a", 0, 0.75, 0.125], ["Cr", "4b", 0, 0.25, 0.375], ["O", "16h", 0, 0.068, 0.207]]}}, "values": {"volume_Å3_per_atom": 13.18, "density_g_per_cm3": 4.3, "formation_energy_eV_per_atom": -2.73, "band_gap_eV": 0.0, "magnetic_order": "ferromagnetic", "net_spin_moment_μB_per_formula_unit": 1.0, "largest_atomic_spin_moment_μB": 0.74}, "measured": ["Measured at an unlisted temperature: a = 7.112 Å and c = 6.251 Å (Comptes Rendus Hebdomadaires des Seances de l'Academie des Sciences 259, 411, 1964; COD 1008143). The relaxed volume is the same. In the measured cell, the relaxed fractional coordinates put every atom within 0.04 Å of its measured place."], "notes_on_the_results": {"notes": ["Relaxed YCrO₄: space group I4_1/amd, 12 atoms in the primitive cell, 13.18 Å³ per atom, 4.30 g/cm³", "Neighbours: Y has 8 O (4 at 2.30 and 4 at 2.42 Å) [distorted YO₈ triangular dodecahedron]. Cr has 4 O at 1.70 Å [CrO₄ tetrahedron, angles 101 to 114°]. O has 1 Cr at 1.70 Å and 2 Y at 2.30 and 2.42 Å. The shortest Y–Cr distance is 3.12 Å, Y–Y 3.89 Å and Cr–Cr 3.89 Å.", "Formation energy: −2.730 eV per atom, from hcp Y (space group P6_3/mmc), antiferromagnetic bcc Cr (space group Im-3m) and O₂ molecules.", "Magnetism: ferromagnetic, with a net moment of 1.00 μB per formula unit (μ₀M = 0.147 T). The moments within atomic spheres, whose radii are about 0.4 of each atom's shortest bond and so grow with it, are Cr 0.74 μB.", "This is the lowest state found from 18 collinear starts. On the structure relaxed from parallel spins, rougher runs with fewer k-points give the states these energies in meV per Cr, by the share of Cr–Cr pairs that are opposed: parallel, 0; half at 3.89 Å, half at 5.88 Å and half at 5.92 Å, +18.6; 1/4 at 3.89 Å, 1/4 at 5.88 Å and half at 5.92 Å, +21; 1/4 at 3.89 Å, 3/4 at 5.88 Å and half at 5.92 Å, +23; all at 3.89 Å, all at 5.88 Å and none at 5.92 Å, +28. With each relaxed and with the full k-points, the best other state lies 13.9 meV per Cr higher. The list leaves out further states, from +26 up.", "The Cr ions lie on a symmetry axis with their d level partly filled. Uniform strains that split it led to no clearly lower state, but no run started from a Jahn–Teller distortion that alternates from ion to ion. So vdW-DF-cx could have missed a gap that needs such a distortion, or an order of the orbitals or charges.", "Band gap (vdW-DF-cx): none, so it is a metal. The density of states at the Fermi level, averaged over about 0.1 eV, is 0.77 per eV per atom. Its spin polarisation is 100%, in favour of the majority spin. It is a half-metal: the minority spin has a gap of 2.68 eV, with the Fermi level 2.55 eV above the gap's lower edge."]}, "run_times": {"this_calculation": ["VASP, vdW-DF-cx single point, 17 runs (12 atoms): from 54 s (5×5×5 k-mesh, light settings) to 83 min (288 k-points, spin-polarised) on 16 vCPUs, summing to 2.4 h.", "VASP, vdW-DF-cx single point, 10 runs (spin-polarised): from 7.7 min (24 atoms, 48 k-points, light settings) to 4.5 h (48 atoms, 32 k-points, light settings) on 32 vCPUs, summing to 13 h.", "The learned potential PET-OMat, finite-difference Hessian to precondition DFT's relaxation, 5 runs: from 8 s to 11 s (both of those: 12 atoms) on 4 vCPUs, summing to 46 s.", "VASP, vdW-DF-cx relaxation, 3 runs (12 atoms, spin-polarised, 3 steps): from 8.6 min (5×5×5 k-mesh) to 15 min (7×7×7 k-mesh) on 16 vCPUs (AMD EPYC), summing to 37 min.", "VASP, vdW-DF-cx relaxation (24 atoms, 75 k-points, spin-polarised, 7 steps): 3.9 h on 32 vCPUs (AMD EPYC).", "VASP, vdW-DF-cx relaxation, unfinished (12 atoms, 5×5×5 k-mesh, spin-polarised): 6.0 h on 16 vCPUs (Intel Xeon).", "VASP, vdW-DF-cx single point with band energies (12 atoms, 288 k-points, bands at 104 k-points, spin-polarised): 5.1 min on 16 vCPUs (AMD EPYC).", "Together these used 692 vCPU-hours."]}}